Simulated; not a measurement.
{"formula": "C6H6NO6PZn", "space_group": "P2_1/m", "property": "spin–orbit splittings at the band edges", "method": {"name": "r²SCAN with spin–orbit coupling", "program": "dft", "known_error": "In our tests on 11 semiconductors with no atom heavier than tellurium, r²SCAN's split-off energies were typically 5% under the measured ones (in Carrier and Wei, arXiv:cond-mat/0403409), while its gaps are usually too narrow, and its spin splittings have had only one test against measurement (Sakano et al., arXiv:1205.3005)."}, "notes": ["The bands, and so the gap, were made self-consistent with spin–orbit coupling, with no atom moved.", "The crystal has an inversion, which with time reversal keeps every level twofold, so no band's spins are split.", "Coordinates of k are in the reciprocal axes of the conventional cell.", "The remaining notes are on the crystal's structure and ground state.", "The gap in r²SCAN+rVV10 is typically 20 to 30% too narrow, by our tests."], "structure": {"cell": {"a": 8.007, "b": 6.48, "c": 8.986, "beta": 114.75}, "sites": [["N", "2e", 0.0301, 0.25, 0.2396], ["H", "2e", 0.2091, 0.25, 0.6521], ["H", "2e", 0.4818, 0.25, 0.3302], ["H", "2e", 0.8073, 0.25, 0.7308], ["H", "2e", 0.9073, 0.25, 0.4002], ["H", "4f", 0.479, 0.6334, 0.8977], ["Zn", "2e", 0.7839, 0.25, 0.0281], ["C", "2e", 0.0386, 0.25, 0.3918], ["C", "2e", 0.1853, 0.25, 0.2167], ["C", "2e", 0.204, 0.25, 0.5296], ["C", "2e", 0.357, 0.25, 0.3495], ["C", "2e", 0.3661, 0.25, 0.5071], ["C", "2e", 0.5454, 0.25, 0.6537], ["P", "2e", 0.1629, 0.25, 0.0048], ["O", "2e", 0.5488, 0.25, 0.7916], ["O", "2e", 0.605, 0.25, 0.1455], ["O", "2e", 0.6911, 0.25, 0.6224], ["O", "2e", 0.9548, 0.25, 0.9022], ["O", "4f", 0.2613, 0.0588, 0.9853]], "relaxed_in": "r²SCAN+rVV10", "starting_structure": "a measured one from the Crystallography Open Database"}, "values": {"r²SCAN_gap_without_the_coupling_eV": 2.75, "r²SCAN_gap_with_the_coupling_eV": 2.75, "valence_top_at": "near k = (0.48, 0.48, −0.48)", "conduction_bottom_at": "near k = (0.25, 0, 0.17)", "valence_spin_splitting_meV": 0, "valence_spin_splitting_coefficient_α_eV_Å": 0, "conduction_spin_splitting_meV": 0, "conduction_spin_splitting_coefficient_α_eV_Å": 0}, "ground_state": {"method": "r²SCAN+rVV10", "program": "dft", "energy_above_hull_meV_per_atom": 183, "magnetic_order": "none"}, "notes_on_the_results": {"notes": ["Without the coupling, neither edge is a threefold level that lies clear of the other bands, so no split-off energy is given."]}, "run_times": {"this_property": ["r²SCAN single point (42 atoms, 24 k-points): 26 s on 4 vCPUs (AMD EPYC).", "r²SCAN single point (42 atoms, 100 k-points): 15 s on 16 vCPUs (AMD EPYC).", "r²SCAN single point with band energies, 5 runs (42 atoms, 24 k-points): from 7 s (bands at 9 k-points) to 20 s (bands at 72 k-points) on 16 vCPUs, summing to 62 s.", "r²SCAN+SOC single point with band energies (42 atoms, 24 k-points, with a search for the band edges over many further k-points): 22 s on 16 vCPUs (AMD EPYC).", "Together these used 28 vCPU-minutes."]}}